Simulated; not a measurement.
{"formula": "V3MoMn2", "space_group": "P4/mmm", "property": "electric field gradients and quadrupole couplings", "method": {"name": "r²SCAN", "program": "dft", "known_error": "In our tests on 74 crystals, none a known magnet or with a U, 83 quadrupole couplings lay typically 10% from the measured ones, but small ones can be far off, and in four salts with nearly degenerate d orbitals Fe's Mössbauer splittings were mostly 1.6 to 3 times too large."}, "notes": ["The gradients are for atoms at rest. Vzz is the tensor's principal value of largest size. A coupling is the size of eQVzz/h, for the isotope's tabulated quadrupole moment Q (Stone, IAEA, INDC(NDS)-0833, 2021). A site's number counts its element's sites in the structure's order.", "The gradients are those of the magnetic state, whose order, uneven filling of the orbitals or slight distortion can give a site a gradient or an asymmetry that the structure's symmetry forbids. Where it makes a site's atoms differ, the largest is given. An NQR line leaves out the hyperfine field of that order, which would split it.", "The remaining notes are on the crystal's structure and ground state.", "r²SCAN can give a metal moments that are too large, or that the real one lacks, and can choose the wrong order.", "r²SCAN's large moments on V made several metals' volumes over 5% too large in our tests."], "caution": "Some of these results are doubtful; see the notes after them.", "values": {"sites": {"V1": {"Vzz_1e21_V_per_m2": 0.53, "asymmetry": 0.0, "Vzz_axis": "along c", "isotope": "51V", "quadrupole_coupling_size_MHz": 0.661, "highest_NQR_line_MHz": 0.142}, "V2": {"Vzz_1e21_V_per_m2": -0.04}, "Mo": {"Vzz_1e21_V_per_m2": 5.69, "asymmetry": 0.0, "isotope": "95Mo", "quadrupole_coupling_size_MHz": 3.02, "highest_NQR_line_MHz": 0.907}, "Mn": {"Vzz_1e21_V_per_m2": -1.64, "asymmetry": 0.0, "isotope": "55Mn", "quadrupole_coupling_size_MHz": 13.1, "highest_NQR_line_MHz": 3.92}}}, "structure": {"cell": {"a": 3.02, "c": 9.005}, "sites": [["V", "1a", 0, 0, 0], ["V", "2g", 0, 0, 0.3315], ["Mo", "1d", 0.5, 0.5, 0.5], ["Mn", "2h", 0.5, 0.5, 0.1616]], "relaxed_in": "r²SCAN", "starting_structure": "a calculated one from the Alexandria database"}, "ground_state": {"method": "r²SCAN", "program": "dft", "energy_above_hull_meV_per_atom": 26, "magnetic_order": "antiferromagnetic"}, "notes_on_the_results": {"notes": ["By Löwdin's projections, V1's d orbitals hold 3.94 electrons, and dxy + dx²−y² − (dxz + dyz)/2 − dz² is 0.00, with z along the axis of Vzz; V2's d orbitals hold 3.93 electrons, and dxy + dx²−y² − (dxz + dyz)/2 − dz² is 0.00, with z along the axis of Vzz. These counts move charge from anions to cations, so they compare only between sites with like neighbours, and to about 0.03 electron. A positive imbalance makes Vzz more positive, but uneven p orbitals, which aren't counted, often outweigh it.", "At Mo and Mn, a coarser mesh of k-points may change the gradient by up to a quarter, or by 0.04 × 10²¹ V/m² where it is small.", "At V2 the asymmetry comes out as 0.00, with Vzz along c, and 51V's coupling and highest NQR line as 0.048 and 0.01 MHz. Only Vzz is given as a value, and it shows only that the gradient is near zero, since in a metal so small a one may be mostly the k-mesh's noise."]}, "run_times": {"this_property": ["r²SCAN single point with electric field gradients, 2 runs (12 atoms, spin-polarised): 33 s (512 k-points) and 53 s (1,156 k-points) on 16 vCPUs (AMD EPYC).", "r²SCAN single point (12 atoms, 512 k-points, spin-polarised): 40 s on 16 vCPUs (AMD EPYC).", "Together these used 34 vCPU-minutes."]}}